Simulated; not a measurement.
{"formula": "AgBr", "space_group": "Fm-3m", "property": "sound speeds, the Debye temperature, and rough estimates of the thermal conductivity", "method": {"name": "Christoffel's equation for sound, starting from the crystal as relaxed in LDA", "program": "dft", "run_in": "LDA", "by_quantity": ["Debye temperature, longitudinal speed of sound, transverse speed of sound: LDA, from the elastic constants"], "in_general": "The elastic constants, from strained cells in the ground state's own method, give the speeds and the Debye temperature. Cahill's model gives the conductivity of a glass, and Slack's formula a rough one for the crystal, with no scattering calculated and the anharmonicity guessed from Poisson's ratio. In our test on 51 measured crystals, with r²SCAN's elastic constants, Slack's was typically off by a factor of 2.6, either way. The ground state's own program gives the stresses. Our own scripts fit the elastic constants to them, and apply the published formulas."}, "structure": {"cell": {"a": 5.585}, "sites": [["Ag", "4a", 0, 0, 0], ["Br", "4b", 0.5, 0.5, 0.5]], "relaxed_in": "LDA", "starting_structure": "a measured one from the Crystallography Open Database"}, "values": {"longitudinal_sound_speed_of_a_polycrystal_in_km/s": 3.34, "shear_sound_speed_of_a_polycrystal_in_km/s": 1.31, "Debye_mean_of_the_sound_speeds_in_km/s": 1.44, "highest_sound_speed_in_any_direction_in_km/s": 3.67, "lowest_sound_speed_in_any_direction_in_km/s": 1.02, "acoustic_impedance_of_a_polycrystal_in_MRayl": 23.9, "Debye_temperature_from_the_elastic_constants_in_K": 154, "least_lattice_thermal_conductivity_at_300_K_by_Cahill's_model_in_W/(m_K)": 0.41, "lattice_thermal_conductivity_at_300_K_by_Slack's_formula_in_W/(m_K)": 0.8}, "notes_on_the_results": {"notes": ["Sound, from the elastic constants by the DFT code's LDA: in a polycrystal 3.34 km/s lengthwise and 1.31 in shear, from a bulk modulus of 63.3 GPa, a shear modulus of 12.4 GPa and a density of 7.16 g/cm³. Its acoustic impedance is 23.9 MRayl.", "The three waves' speeds in km/s are 3.67, 1.02 and 1.02 along a. Over all directions they range from 1.02 to 3.67.", "Debye temperature: 154 K, from a mean speed of 1.44 km/s, which is over the single crystal's directions and weights the slowest waves most.", "Cahill's model gives 0.41 W/(m K) at 300 K for the conductivity that its lattice would have as a glass, which is roughly the least that it could have.", "Slack's formula gives 0.78 W/(m K) at 300 K, for 2 atoms in the primitive cell and a Grüneisen parameter of 2.73, which is only guessed from Poisson's ratio, 0.41. No scattering of phonons was calculated."]}, "run_times": {"this_calculation": ["LDA relaxation in a fixed cell for the elastic constants, 2 runs (2 atoms, 21×21×21 k-mesh, 1 step): 4 s each on 16 vCPUs (Intel Xeon)."]}}